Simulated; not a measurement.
{"formula": "Y2SiO5", "space_group": "C2/c", "property": "point defect", "of": {"defect": "Si vacancy"}, "method": {"name": "r²SCAN supercell at one k-point, searched from several starting structures in PBEsol, corrected for its size, and set against HSE06's band edges, with the energies of the states that are stable or nearly so from a larger supercell of 192 atoms", "program": "VASP 6.6.1, with our DFT code for the band edges and the permittivity, and pydefect 0.10.1 for the correction", "known_error": "This sort of defect wasn't checked systematically, but donors' levels deeper than 0.1 eV were 0.4 eV from measured ones on average, and anion vacancies' 0.6 eV; formation energies were 0.5 eV off for Schottky and Frenkel pairs, nearly all in halides, and a like calculation of neutral oxygen vacancies was 0.8 eV off; those tests had no larger supercell."}, "notes": ["Charges from +4 to −4 were calculated, in a supercell of 96 atoms whose images lie 10.4 Å apart. There, at one mean-value k-point, away from Γ, VASP relaxed 73 defect structures with PBEsol, and then, with r²SCAN, the best at each charge that the defect held. A relaxation stops, often at its first step in the second functional, once it is predicted to gain under 4 meV more in the first or 8 meV in the second, and that gain is counted. One that runs out of steps may have up to 50 meV left. The size correction (after Kumagai and Oba) uses a static permittivity of 10.0 to 12.0 by axis.", "The remaining notes are on the crystal's structure and ground state.", "The gap in r²SCAN is typically 20 to 30% too narrow, by our tests."], "caution": "Some of these results are doubtful; see the notes after them.", "values": {"host_band_gap_eV": 6.51, "stable_charges": [3, 2, 1, 0, -1, -2, -4], "transition_levels": [{"charges": "+3/+2", "above_valence_band_eV": 0.51, "below_conduction_band_eV": 6.0}, {"charges": "+2/+1", "above_valence_band_eV": 1.29, "below_conduction_band_eV": 5.22}, {"charges": "+1/0", "above_valence_band_eV": 2.26, "below_conduction_band_eV": 4.25}, {"charges": "0/-1", "above_valence_band_eV": 2.44, "below_conduction_band_eV": 4.07}, {"charges": "-1/-2", "above_valence_band_eV": 2.8, "below_conduction_band_eV": 3.71}, {"charges": "-2/-4", "above_valence_band_eV": 3.26, "below_conduction_band_eV": 3.25}], "formation_energy_with_fermi_level_at_valence_band_top_eV": {"+4": 1.77, "+3": 1.51, "+2": 2.03, "+1": 3.32, "0": 5.58, "-1": 8.02, "-2": 10.82, "-3": 14.21, "-4": 17.34}, "formation_energy_with_fermi_level_in_mid_gap_eV": 4.31, "growth_for_these_energies": {"favours_the_defect": "most", "chemical_potentials_from_elements_at_0_K_eV": {"Si": -7.69}, "in_equilibrium_with": ["O₂ gas at 1000 K and 1 bar", "solid Y₂O₃ from the Materials Project"]}, "opposite_growth": {"chemical_potentials_from_elements_at_0_K_eV": {"Si": 0.0}, "in_equilibrium_with": ["elemental Si"], "adds_to_formation_energy_eV": 7.69}, "unpaired_electrons": {"+3": 1, "+2": 0, "+1": 1, "0": 2, "-1": 1, "-2": 0, "-4": 0}, "capture_of_a_carrier": {"charge_before": -3, "captures": "electron", "zero_phonon_line_eV": 3.38, "relaxation_energy_eV": 1.0, "mean_phonon_energy_meV": 57, "huang_rhys_factor": 17.6, "classical_barrier_to_nonradiative_capture_eV": 1.43, "emission_peak_if_radiative_eV": 2.38, "emission_width_at_300_K_eV": 0.63}}, "structure": {"cell": {"a": 14.431, "b": 6.739, "c": 10.426, "beta": 122.2}, "sites": [["Y", "8f", 0.0367, 0.2446, 0.4653], ["Y", "8f", 0.1416, 0.1234, 0.8352], ["Si", "8f", 0.1814, 0.4094, 0.3075], ["O", "8f", 0.0178, 0.0954, 0.8974], ["O", "8f", 0.0898, 0.4978, 0.1415], ["O", "8f", 0.1191, 0.2133, 0.3206], ["O", "8f", 0.2036, 0.1466, 0.6751], ["O", "8f", 0.2005, 0.4319, 0.9371]], "relaxed_in": "r²SCAN", "starting_structure": "a measured one from the Crystallography Open Database"}, "ground_state": {"method": "r²SCAN", "program": "our DFT code", "energy_above_hull_meV_per_atom": 0, "magnetic_order": "none"}, "notes_on_the_results": {"notes": ["Aligned by the mean electrostatic potential, HSE06's valence-band top lies 0.76 eV below r²SCAN's, and its conduction-band bottom 0.29 eV above r²SCAN's, whose gap is 5.45 eV with the supercell's settings. Unless it is said below, a deep level stays put while those edges move, so its depth changes by that edge's shift.", "With r²SCAN, VASP also relaxed the states that are stable or nearly so in a larger supercell, of 192 atoms whose images lie 13.5 Å apart, and corrected them likewise. That changed their energies by −0.01 eV at +4, +0.15 eV at +3, +0.06 eV at +2, −0.04 eV at +1, −0.04 eV at 0, +0.03 eV at −1, +0.07 eV at −2, +0.04 eV at −3 and +0.08 eV at −4. The results include those changes, while the structures, the relaxation that follows a capture and any other state's energy are the first cell's. Counting from the valence-band top, the first cell alone gave (+3/+2) at 0.60 eV; (+2/+1) at 1.39 eV; (+1/0) at 2.27 eV; (0/−1) at 2.37 eV; (−1/−2) at 2.77 eV; (−2/−4) at 3.25 eV.", "The level (−2/−4) takes more than one electron at once (negative U), and there the charge −3 lies 0.13 eV higher.", "At a charge of −4, its 4 nearest O (at first 1.62 to 1.64 Å away) move by 0.2 to 0.5 Å outwards. At a charge of −2, one O atom nearby moves 1.1 Å, and then has 1 O at 1.46 Å, while one other O atom moves 0.6 Å. At a charge of −1, with one unpaired electron and 85% of the atoms' spin on two O, one O atom nearby moves 1.2 Å, and then has 1 O at 1.35 Å, while one other O atom moves 0.7 Å. At a charge of 0, with two unpaired electrons and 83% of the atoms' spin on three O, one O atom nearby moves 1.0 Å, and then has 1 O at 1.34 Å, while 2 other O atoms move 0.5 to 0.9 Å. At a charge of +1, with one unpaired electron and 78% of the atoms' spin on two O, one O atom nearby moves 1.7 Å, and then has 1 O at 1.46 Å, while one other O atom moves 1.1 Å, and 4 atoms have between them formed 2 O–O bonds of 1.36 to 1.46 Å.", "At a charge of +4 it or the atoms near it can rearrange, but the best such structure that was found misses being stable by 0.25 eV where it comes nearest: one O atom nearby moves 1.5 Å, into the empty site, and then has 2 O at 1.35 to 1.39 Å, while one other O atom moves 1.3 Å, and 5 atoms have between them formed 3 O–O bonds of 1.35 to 1.46 Å.", "At a charge of −3 the defect can capture an electron from the conduction-band bottom, which frees 3.38 eV. The atoms then move, by 2.2 amu^½ Å in mass-weighted distance, and give 1.00 eV to phonons, so the emission peaks at 2.38 eV. Of that relaxation, 0.38 eV is the correction for the cell's size, mostly for the ions' polarisation beyond it. The motion and its forces are only those within the cell. By the forces that set off that motion, the phonons' mean energy is 57 meV, and so the Huang–Rhys factor is 18. That makes the band 0.56 eV wide at half its height in the cold, and 0.63 eV at 300 K. The two states' parabolas cross 1.4 eV up, which is the classical barrier to capture without light. Any error in HSE06's gap passes into these energies. This capture is at the level (−3/−4), 3.13 eV above the valence-band top and 3.38 eV below the conduction-band bottom. That isn't among the levels above, since the state at a charge of −3 misses being stable by 0.13 eV where it comes nearest. In that state, with one unpaired electron and 79% of the atoms' spin on two O, its 4 nearest O (at first 1.62 to 1.64 Å away) move by 0.1 to 0.5 Å outwards. Stiff modes rule the phonons' mean energy, so the Huang–Rhys factor is a lower bound. The electron is taken from its band's edge, though by this method it first traps itself in this crystal, by 0.25 eV, which would lower the zero-phonon line by as much. In our tests in GaN, this method's emission peaks were 0.15 to 0.9 eV too low.", "At a charge of +4 at least one starting structure didn't settle, or rearranged the whole cell, and is left out. At a charge of −2 or above, the vacancy's holes can bond the anions around it in many ways. So further starting structures brought those anions together, or moved one towards the empty site. The most promising new structures, if any, were also relaxed in r²SCAN, and count where it finds them clearly lower. A still lower one isn't ruled out.", "O₂ is taken as no richer than at 1000 K and 1 bar, and all else is at 0 K. With the Fermi level less than 2.18 eV below the conduction-band bottom its energy is below zero, so it would form until it had pushed the Fermi level back.", "The size correction reaches 2.9 eV in the first supercell, so the energy at a charge of +4, −3 and −4 is less sure. The level (+3/+2) lies inside r²SCAN's own valence band, and would leave the gap if it moved with that edge to HSE06's. By this method, the last hole at a charge of +3 is bound hardly more deeply, if at all, than one that traps itself in the perfect crystal, which gains 0.97 eV with its self-interaction avoided. So it may belong or pass to the host, and that charge may not be stable. The charge 0 is stable by only 0.09 eV, which is within this method's error, so it may not be stable at all. Its structure at a charge of +3 and +2 isn't described here, and may differ by bonds that are broken or made. Each charge's spin was chosen at a k-point that splits degenerate levels, and in PBEsol unless another came close there, so a higher one may be the true one. Only the nearest neighbours are listed, so longer bonds may be left out. HSE06 often makes so wide a gap too narrow, by a few tenths of an eV or, in the widest, by over 2 eV, so levels may lie further from one edge or both than is given, and one just inside the true gap may be missed. The edges' error also passes into the formation energies of charged states, and of those with a shallow or localised carrier."]}, "run_times": {"this_property": ["Our DFT code, r²SCAN single point (32 atoms, 30 k-points): 17 s on 4 vCPUs (Intel Xeon 6975P-C).", "Our DFT code, HSE06 single point with band energies (32 atoms, 16 k-points, bands at 4 k-points): 2.1 min on 16 vCPUs (AMD EPYC).", "Our DFT code, r²SCAN single point with band energies (32 atoms, 60 k-points, bands at 4 k-points): 10 s on 16 vCPUs (AMD EPYC).", "Our DFT code, r²SCAN DFPT Γ-point phonons, permittivity and Born charges with their ground state (32 atoms, 30 k-points, further k-points of its own for the field's response): 86 s on 16 vCPUs (AMD EPYC).", "pydefect, finite-size charge corrections, 73 runs: 2 to 6 s each on 4 vCPUs, summing to 3.7 min.", "Its runs, timed or not, include those on the perfect crystal, and any on an element, but not those behind its hull of competing phases."]}}